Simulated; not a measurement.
{"formula": "Eu2CuO4", "space_group": "I4/mmm", "property": "relaxed structure and formation energy", "method": {"name": "r²SCAN", "program": "dft", "known_error": "On oxides and halides in our tests, it missed measured formation enthalpies by 0.07 eV per atom and volumes by 1% on average. Its competing phases and elements may have used any of our builds. Put on one zero, their energies agreed within 0.13 meV per atom in nine of ten, but about one magnetic run in fifty ended in another state."}, "notes": ["A learned potential took the relaxation's first steps, and DFT finished it. No distortion of lower symmetry was looked for, except any that an order of spins or orbitals brings, so the crystal may be unstable against one.", "The hull is built from a list of measured and predicted phases of these elements, in the same method. Most of those were relaxed by a learned potential and then loosely by DFT, which in a few left the potential's cell as it was.", "In our tests the cohesive energies of 22 transition metals missed by 0.4 eV per atom on average, and a compound carries its elements' errors in proportion.", "A label such as O1 counts that element's sites, in the structure's order.", "The formation energy is relative to distorted bcc Eu (antiferromagnetic in r²SCAN), fcc Cu and O₂ molecules.", "Our list of phases has no other structure of this formula, so none was compared.", "r²SCAN puts Eu's filled 4f levels too high, which narrows the gap of a compound of divalent Eu or closes it, and its volume can be 5% too small. It also binds trivalent Eu too weakly, by about 0.6 eV for each Eu atom beyond its usual error, in our test against measurement. r²SCAN binds monovalent Cu in oxides too weakly against divalent Cu and the metal, by about 0.1 eV for each Cu atom in our test against measurement. So it makes Cu₂O unstable against CuO and Cu, though the real one is stable.", "Its gap is called direct or indirect in the zone of the magnetic cell, which is twice as large as the crystal's primitive cell and folds its bands.", "Beside the open 4f shell of trivalent Ce, Eu or Yb, the gap in r²SCAN usually opens at the 4f levels, and was 4 to 8 times too narrow in our tests on five oxides.", "r²SCAN can choose the wrong magnetic order, or give one to a crystal that really has none."], "caution": "Some of these results are doubtful; see the notes after them.", "values": {"formation_energy_eV_per_atom": -2.476, "energy_above_hull_meV_per_atom": 0, "cohesive_energy_eV_per_atom": 5.28, "band_gap_eV": 0.22, "gap_is_direct": false, "least_direct_gap_eV": 0.44, "density_g_per_cm3": 7.95, "volume_Å3_per_atom": 12.87, "magnetic_order": "antiferromagnetic", "kind_of_order_is_decided_in_this_method": true, "net_moment_μB_per_formula_unit": 0.0, "dimensions_of_bonding": 3, "is_polar": false, "nearest_neighbours_Å": {"Cu–O": 1.94, "Eu–O": 2.29}, "neighbours": {"Eu": "8 O (4 at 2.29 and 4 at 2.63 Å) [EuO₈ cube]", "Cu": "4 O at 1.94 Å [CuO₄ square]", "O1": "2 Cu at 1.94 Å (180° apart) and 4 Eu at 2.63 Å", "O2": "4 Eu at 2.29 Å"}, "shortest_distances_of_other_pairs_Å": {"Eu–Cu": 3.27, "Eu–Eu": 3.54, "Cu–Cu": 3.89}, "lowest_mixture_of_other_formulas": [{"formula": "Eu2O3", "space_group": "Ia-3", "share_of_atoms": 0.714, "formation_energy_eV_per_atom": -3.137}, {"formula": "CuO", "space_group": "C2/c", "share_of_atoms": 0.286, "formation_energy_eV_per_atom": -0.771, "structure_is_from": "the Materials Project"}], "energy_above_that_mixture_meV_per_atom": -15}, "measured": ["The measured magnetic order of its Cu atoms is antiferromagnetic, in a non-collinear pattern (quoted by Armitage et al., arXiv:0906.2931, 2009).", "A real order can be non-collinear, or repeat over a longer distance than any of the few arrangements that are calculated.", "Measured: band gap 1.7 eV."], "structure": {"cell": {"a": 3.885, "c": 11.935}, "sites": [["Eu", "4e", 0, 0, 0.3515], ["Cu", "2a", 0, 0, 0], ["O", "4c", 0, 0.5, 0], ["O", "4d", 0, 0.5, 0.25]], "relaxed_in": "r²SCAN", "before_relaxation": {"source": "a calculated one from the Materials Project", "space_group": "I4/mmm", "cell": {"a": 3.889, "c": 12.01}, "sites": [["Eu", "4e", 0, 0, 0.3522], ["Cu", "2a", 0, 0, 0], ["O", "4c", 0, 0.5, 0], ["O", "4d", 0, 0.5, 0.25]]}}, "notes_on_the_results": {"notes": ["Through its 8 O, Eu shares a face with 1 Eu, edges with 8 Eu and 4 Cu, and corners with 4 Eu. Through its 4 O, Cu shares edges with 8 Eu, and corners with 4 Cu (Cu–O–Cu 180°).", "The relaxed crystal is itself among the listed phases, one from the Materials Project, and the Materials Project or the COD lists a sample in its space group.", "Its Eu has a moment of about 6 μB, which marks it as trivalent, or nearly so. The real trivalent ion has no moment in its ground state, since its orbital moment, which is left out here, cancels its spin. r²SCAN also puts its one empty majority-spin 4f level at or just above the Fermi level, which closes any real gap or makes it far too narrow."]}, "run_times": {"relaxation_and_ground_state": ["r²SCAN single point, 11 runs (spin-polarised): from 8 s (7 atoms, 100 k-points) to 22 s (7 atoms, 1,200 k-points) on 4 vCPUs (AMD EPYC), summing to 2.7 min.", "r²SCAN single point, 3 runs (14 atoms, spin-polarised): from 9 s (144 k-points, light settings) to 22 s (600 k-points) on 16 vCPUs (AMD EPYC), summing to 41 s.", "r²SCAN relaxation, 3 runs (spin-polarised): from 8 s (7 atoms, 400 k-points, 5 steps) to 26 s (14 atoms, 600 k-points, 5 steps) on 16 vCPUs (AMD EPYC), summing to 44 s.", "r²SCAN single point with band energies, 2 runs (14 atoms, 600 k-points, spin-polarised): 18 s (bands at 19 k-points) and 28 s (bands at 133 k-points) on 16 vCPUs (AMD EPYC).", "Together these used 46 vCPU-minutes."]}}